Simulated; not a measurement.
{"formula": "Ni2FeGa", "space_group": "I4/mmm", "property": "Bader charges", "method": {"name": "r²SCAN, with Bader's analysis of the density", "program": "our DFT code", "known_error": "In our tests on over 100 crystals, our DFT code's and VASP's mean charges of an element differed by 0.01 e in the median, and by about 0.3 e at most, in perchlorates, where our DFT code's match a calculation with all the electrons."}, "notes": ["A Bader charge is not an oxidation state: in a salt it's usually smaller, and in an alloy it also counts how the atoms share the space.", "Our own script averages the atoms' charges, and gives any maximum of the density on a bond between two like atoms of a non-metal or metalloid to those atoms.", "Electrons between the atoms, as in an electride, count as an atom's unless the density has a maximum there.", "The remaining notes are on the crystal's structure and ground state.", "r²SCAN puts the magnetic metals Cr, Fe and Co too low in energy beside many of their compounds, so one that has been made can seem unstable, most of all where that element is among its competing phases.", "r²SCAN can give a metal moments that are too large, or that the real one lacks, and can choose the wrong order."], "values": {"mean_charges_e": {"Ni": -0.33, "Fe": 0.45, "Ga": 0.22}, "mean_basin_volumes_Å3": {"Ni": 12.0, "Fe": 10.7, "Ga": 12.0}}, "structure": {"cell": {"a": 3.804, "c": 6.445}, "sites": [["Ni", "4d", 0, 0.5, 0.25], ["Fe", "2a", 0, 0, 0], ["Ga", "2b", 0, 0, 0.5]], "relaxed_in": "r²SCAN", "starting_structure": "a calculated one from the Alexandria database"}, "ground_state": {"method": "r²SCAN", "program": "our DFT code", "energy_above_hull_meV_per_atom": 24, "magnetic_order": "ferromagnetic"}, "run_times": {"this_property": ["Our DFT code, r²SCAN single point with Bader charges (4 atoms, 4,500 k-points, spin-polarised): 87 s on 4 vCPUs (AMD EPYC)."]}}